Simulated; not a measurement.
{"material": "K3Au5Tl", "space_group": "Imma (74)", "method": "Plane-wave PAW DFT in our DFT code, on a perfect, fully ordered crystal, which may really be disordered, or stable only at another pressure or temperature. The main method, r²SCAN, relaxed it at 0 K within its space group, and searched its primitive cell for a lower electronic or magnetic state. Its Fermi surface is in r²SCAN, PBEsol, LAK (the meta-GGA of Lebeda, Aschebrock and Kümmel), HSE06 and r²SCAN with spin–orbit coupling, all from that structure and any moments, with no further search. Spin–orbit coupling is left out unless it's named. The interpolated bands were cut into sheets at a row of energies, for a thermal mean at 295 K, and Chambers's formula was summed over the electrons' semiclassical orbits on them, without magnetic breakdown. Except in any section on phonons, the scattering isn't calculated. Every state is assumed to have either the same mean free path λ or the same relaxation time, whose size then cancels from the weak-field Hall coefficient. In r²SCAN, PBEsol, LAK, HSE06 and r²SCAN with spin–orbit coupling the sheets are the program's coarser ones, since the run with the usual ones failed. The Hall tensors for assumed scattering in r²SCAN, PBEsol, LAK, HSE06 and r²SCAN with spin–orbit coupling, at 295 K, and any bands' parts of them, come instead from further runs, in which our own code summed the weak-field limit of Chambers's formula over the sheets' triangles, with no orbits. Those sheets were cut at the usual accuracy.", "definitions": "The Hall tensor R is that of E = (R B) × J, and is negative for electrons. Its mean is a third of its trace. The Hall density is 1/|eR|, from that mean, and counts the carriers only for a single round pocket. ρλ is the resistivity times an equal path, and its mean is that of the mean conductivity. The Hall mobility is the size of the mean R over the mean resistivity, so in an anisotropic metal it mixes directions. It's left out where the anisotropy is extreme, or puts it above the mobility for every choice of axes. The ballistic conductance is per area of the named plane. x lies along a, y in the plane of a and b, and z at right angles to both.", "tests": "Our tests, as shares of a Hall tensor's largest component (or of 0.5e-10 m³/C, if that is more), for assumed scattering: in the main method, finer meshes and sheets moved about 4,000 metals' tensors at 0 K by a median 0.3%, about one in 100 by over 10%, and the worst by 56%. Our own sum over the triangles stands in for the orbits where the usual sheets failed, where ρλ differs over tenfold between directions, or where the tensors at 0 and 295 K lie very far apart. In PBEsol, VASP with BoltzTraP2 repeated 131 cells of up to 8 atoms within a median 2.5% for equal paths and 5% for equal times, though a tenth were over about 20% off, and the worst 73%. The finer settings moved the mean transverse magnetoresistance at 100 T nm by a median 0.3% of itself and up to 20%, where it's over 0.001%. HSE06's k-mesh is twice as coarse as the others', and neither it nor the phonons' meshes were tested.", "lab_check": "Our Hall coefficients missed their lab check, which was fixed beforehand for equal paths. In 15 nonmagnetic compounds at room temperature, two of them silicides and none an aluminide, the main method's differed from the measured ones by a median 59%, with one sign wrong, and 5 of 14 elements' signs were wrong too. For equal times the compounds' differed by 57%, with no sign wrong. With the phonons' own scattering they differed by 39%, with no sign wrong, in the 14 that gave a value. Most of the measurements are of films or were read off figures, and three doubtful ones were left out. Other studies of three of our worst misses, which we looked for only afterwards, differ from those used by up to tenfold and lie nearer to ours, so these figures may overstate our errors up to twofold.", "series": ["Crystals in Imma with 2+4+4 Au, 2+4 K and 2 X in the primitive cell: Hall coefficients"], "with_the_phonons'_scattering": "Its phonons weren't calculated, so its stability is unchecked too.", "Hall_coefficient_at_295_K_for_assumed_scattering_1e-10_m3_C": {"r²SCAN": {"equal_mean_free_paths": {"field along a": -13.4, "field along b": -12.8, "field along c": -2.5, "mean": -9.54}, "equal_relaxation_times": {"field along a": -15.2, "field along b": -11.4, "field along c": -1.38, "mean": -9.32}}, "PBEsol": {"equal_mean_free_paths": {"field along a": -23.6, "field along b": -14.1, "field along c": -6.48, "mean": -14.8}, "equal_relaxation_times": {"field along a": -22.9, "field along b": -12.1, "field along c": -3.29, "mean": -12.8}}, "LAK": {"equal_mean_free_paths": {"field along a": -15.9, "field along b": -13.5, "field along c": -1.28, "mean": -10.2}, "equal_relaxation_times": {"field along a": -21.1, "field along b": -13.2, "field along c": -2.25, "mean": -12.2}}, "HSE06": {"equal_mean_free_paths": {"field along a": -24.2, "field along b": -12.7, "field along c": -6.6, "mean": -14.5}, "equal_relaxation_times": {"field along a": -20.3, "field along b": -8.19, "field along c": -1.77, "mean": -10.1}}, "r²SCAN with spin–orbit coupling": {"equal_mean_free_paths": {"field along a": -22.8, "field along b": -15.4, "field along c": -7.86, "mean": -15.4}, "equal_relaxation_times": {"field along a": -22.2, "field along b": -8.06, "field along c": 0.695, "mean": -9.85}}}, "its_mean_for_equal_paths": {"sign": "All 5 methods with a value have it negative, though they share that assumption.", "range_across_methods_1e-10_m3_C": 5.86, "as_percent_of_their_mean_size": 45.0}, "from_that_mean": {"r²SCAN": {"sign": "as of electrons", "Hall_density_1e22_per_cm3": 0.654, "Hall_density_per_atom": 0.173, "Hall_mobility_for_each_nm_of_path_cm2_V_s": 2.43}, "PBEsol": {"sign": "as of electrons", "Hall_density_1e22_per_cm3": 0.423, "Hall_density_per_atom": 0.112, "Hall_mobility_for_each_nm_of_path_cm2_V_s": 3.67}, "LAK": {"sign": "as of electrons", "Hall_density_1e22_per_cm3": 0.61, "Hall_density_per_atom": 0.161, "Hall_mobility_for_each_nm_of_path_cm2_V_s": 2.68}, "HSE06": {"sign": "as of electrons", "Hall_density_1e22_per_cm3": 0.43, "Hall_density_per_atom": 0.114, "Hall_mobility_for_each_nm_of_path_cm2_V_s": 3.54}, "r²SCAN with spin–orbit coupling": {"sign": "as of electrons", "Hall_density_1e22_per_cm3": 0.406, "Hall_density_per_atom": 0.107, "Hall_mobility_for_each_nm_of_path_cm2_V_s": 3.56}}, "by_band_in_r²SCAN_for_equal_paths": {"about": "The bands near the Fermi level, upwards in energy, but for those with next to no part. Two that a screw axis sticks together on a face of the zone count as one.", "bands": [{"percent_of_the_conductivity": 0.4, "part_of_the_mean_Hall_coefficient_1e-10_m3_C": 0.879}, {"percent_of_the_conductivity": 44.9, "part_of_the_mean_Hall_coefficient_1e-10_m3_C": 7.97}, {"percent_of_the_conductivity": 54.7, "part_of_the_mean_Hall_coefficient_1e-10_m3_C": -18.4}]}, "magnetoresistance": {"about": "The rise of the resistivity in a field, in % and to no finer than 0.001, for equal paths. It depends only on the field times the path. A mean is over fields and currents along x, y and z. These values have no lab check.", "transverse_mean": {"r²SCAN": {"100 T nm": 4.5, "1000 T nm": 91.0}, "PBEsol": {"100 T nm": 4.4, "1000 T nm": 90.0}, "LAK": {"100 T nm": 4.6, "1000 T nm": 92.0}, "HSE06": {"100 T nm": 4.6, "1000 T nm": 91.0}, "r²SCAN with spin–orbit coupling": {"100 T nm": 3.5, "1000 T nm": 83.0}}, "longitudinal_mean": {"r²SCAN": {"100 T nm": 2.9, "1000 T nm": 34.0}, "PBEsol": {"100 T nm": 3.0, "1000 T nm": 38.0}, "LAK": {"100 T nm": 2.8, "1000 T nm": 33.0}, "HSE06": {"100 T nm": 2.9, "1000 T nm": 35.0}, "r²SCAN with spin–orbit coupling": {"100 T nm": 2.0, "1000 T nm": 29.0}}, "in_r²SCAN_at_100_T_nm": {"field along x": {"current along x": 1.3, "current along y": 5.4, "current along z": 4.4}, "field along y": {"current along x": 3.3, "current along y": 3.8, "current along z": 5.6}, "field along z": {"current along x": 2.7, "current along y": 5.7, "current along z": 3.5}}}, "Fermi_surface": {"r²SCAN": {"rho_lambda_1e-16_ohm_m2": {"along a": 29.3, "along b": 50.3, "along c": 44.5, "mean": 39.2}, "mean_speed_1e5_m_s": 5.23, "ballistic_conductance_1e15_S_m2": {"(001)": 0.18, "(100)": 0.227, "(010)": 0.163, "(110)": 0.226, "(101)": 0.212, "(011)": 0.175, "(111)": 0.21}}, "PBEsol": {"rho_lambda_1e-16_ohm_m2": {"along a": 29.8, "along b": 51.5, "along c": 46.3, "mean": 40.2}, "mean_speed_1e5_m_s": 5.0, "ballistic_conductance_1e15_S_m2": {"(001)": 0.174, "(100)": 0.223, "(010)": 0.158, "(110)": 0.221, "(101)": 0.208, "(011)": 0.169, "(111)": 0.206}}, "LAK": {"rho_lambda_1e-16_ohm_m2": {"along a": 26.2, "along b": 50.0, "along c": 49.3, "mean": 38.3}, "mean_speed_1e5_m_s": 5.22, "ballistic_conductance_1e15_S_m2": {"(001)": 0.171, "(100)": 0.245, "(010)": 0.163, "(110)": 0.244, "(101)": 0.224, "(011)": 0.168, "(111)": 0.222}}, "HSE06": {"rho_lambda_1e-16_ohm_m2": {"along a": 31.2, "along b": 54.5, "along c": 43.9, "mean": 41.0}, "mean_speed_1e5_m_s": 5.86, "ballistic_conductance_1e15_S_m2": {"(001)": 0.177, "(100)": 0.214, "(010)": 0.152, "(110)": 0.212, "(101)": 0.203, "(011)": 0.171, "(111)": 0.201}}, "r²SCAN with spin–orbit coupling": {"rho_lambda_1e-16_ohm_m2": {"along a": 31.3, "along b": 57.2, "along c": 49.8, "mean": 43.1}, "mean_speed_1e5_m_s": 4.61, "ballistic_conductance_1e15_S_m2": {"(001)": 0.159, "(100)": 0.211, "(010)": 0.144, "(110)": 0.208, "(101)": 0.195, "(011)": 0.156, "(111)": 0.194}}}, "at_0_K": {"Hall_coefficient_1e-10_m3_C": {"r²SCAN": {"equal_mean_free_paths": {"field along a": -27.2, "field along b": -15.5, "field along c": -7.46, "mean": -16.7}, "equal_relaxation_times": {"field along a": -19.4, "field along b": -12.0, "field along c": -2.43, "mean": -11.3}}, "PBEsol": {"equal_mean_free_paths": {"field along a": -42.5, "field along b": -16.1, "field along c": -13.2, "mean": -24.0}, "equal_relaxation_times": {"field along a": -30.5, "field along b": -13.0, "field along c": -4.91, "mean": -16.2}}, "HSE06": {"equal_mean_free_paths": {"field along a": -45.6, "field along b": -14.0, "field along c": -14.4, "mean": -24.7}, "equal_relaxation_times": {"field along a": -29.2, "field along b": -8.58, "field along c": -3.02, "mean": -13.6}}, "r²SCAN with spin–orbit coupling": {"equal_mean_free_paths": {"field along a": -47.3, "field along b": -17.7, "field along c": -14.5, "mean": -26.5}, "equal_relaxation_times": {"field along a": -30.8, "field along b": -8.51, "field along c": -0.649, "mean": -13.3}}}, "largest_change_of_a_component_with_finer_meshes_and_sheets_in_r²SCAN": {"equal_mean_free_paths": {"1e-10_m3_C": 0.23, "percent_of_the_largest_component": 0.8}, "equal_relaxation_times": {"1e-10_m3_C": 0.14, "percent_of_the_largest_component": 0.7}}}, "copper_calculated_likewise": {"Hall_coefficient_at_295_K_1e-10_m3_C": {"with_the_phonons'_scattering": {"r²SCAN": -0.399, "PBEsol": -0.389, "RPBE": -0.477}, "equal_mean_free_paths": {"r²SCAN": -0.357, "PBEsol": -0.358, "LAK": -0.35, "HSE06": -0.375}, "equal_relaxation_times": {"r²SCAN": -0.452, "PBEsol": -0.453, "LAK": -0.444, "HSE06": -0.472}}, "transverse_magnetoresistance_at_100_T_nm_percent": {"r²SCAN": 0.027, "PBEsol": 0.027, "LAK": 0.027, "HSE06": 0.028}}, "structure_in_r²SCAN": {"conventional_cell": {"lengths_A": [5.6292, 19.9333, 8.4621], "angles_deg": [90.0, 90.0, 90.0]}, "primitive_vectors_A": [[-2.8146, 9.9666, 4.231], [2.8146, -9.9666, 4.231], [2.8146, 9.9666, -4.231]], "fractional_sites": [["K", 0.6301, 0.3801, 0.25], ["K", 0.3699, 0.6199, 0.75], ["K", 0.7079, 0.6203, 0.0876], ["K", 0.0327, 0.6203, 0.4124], ["K", 0.9673, 0.3797, 0.5876], ["K", 0.2921, 0.3797, 0.9124], ["Au", 0.0, 0.0, 0.0], ["Au", 0.5, 0.0, 0.5], ["Au", 0.3099, 0.5, 0.3099], ["Au", 0.6901, 0.0, 0.1901], ["Au", 0.6901, 0.5, 0.6901], ["Au", 0.3099, 0.0, 0.8099], ["Au", 0.1877, 0.0441, 0.1437], ["Au", 0.4004, 0.0441, 0.3563], ["Au", 0.5996, 0.9559, 0.6437], ["Au", 0.8123, 0.9559, 0.8563], ["Tl", 0.0866, 0.8366, 0.25], ["Tl", 0.9134, 0.1634, 0.75]]}, "run_times": ["relaxation of the crystal in our DFT code, with no result as it ran out of memory: 265 s on 32 vCPUs (AMD EPYC).", "r²SCAN relaxation of the crystal, with a search for lower electronic states, in our DFT code (18 atoms): 179 s on one H100.", "r²SCAN Fermi sheets at 295 K, with their orbits in a magnetic field, in our DFT code, in which at least one calculation stopped for want of memory: 252 s on 16 vCPUs (AMD EPYC).", "r²SCAN Fermi sheets at 295 K, with their orbits in a magnetic field, in our DFT code (18 atoms): 158 s on 16 vCPUs (Intel Xeon).", "r²SCAN Fermi sheets at 0 K, with their orbits in a magnetic field, in our DFT code, 2 runs (18 atoms): 504 to 510 s each on 16 vCPUs (AMD EPYC, Intel Xeon).", "PBEsol Fermi sheets at 295 K, with their orbits in a magnetic field, in our DFT code, in which at least one calculation stopped for want of memory: 755 s on 16 vCPUs (Intel Xeon).", "PBEsol Fermi sheets at 295 K, with their orbits in a magnetic field, in our DFT code (18 atoms): 277 s on 16 vCPUs (Intel Xeon).", "PBEsol Fermi sheets at 0 K, with their orbits in a magnetic field, in our DFT code (18 atoms): 153 s on 16 vCPUs (AMD EPYC).", "LAK Fermi sheets at 295 K, with their orbits in a magnetic field, in our DFT code, in which at least one calculation stopped for want of memory: 764 s on 16 vCPUs (Intel Xeon).", "LAK Fermi sheets at 295 K, with their orbits in a magnetic field, in our DFT code (18 atoms): 472 s on 16 vCPUs (Intel Xeon).", "HSE06 Fermi sheets at 295 K, with their orbits in a magnetic field, in our DFT code, in which at least one calculation stopped for want of memory: 855 s on 16 vCPUs (AMD EPYC).", "HSE06 Fermi sheets at 295 K, with their orbits in a magnetic field, in our DFT code (18 atoms): 207 s on 16 vCPUs (AMD EPYC).", "HSE06 Fermi sheets at 0 K, with their orbits in a magnetic field, in our DFT code (18 atoms): 471 s on 16 vCPUs (AMD EPYC).", "r²SCAN with spin–orbit coupling Fermi sheets at 295 K, with their orbits in a magnetic field, in our DFT code, in which at least one calculation stopped for want of memory, 2 runs: 238 to 322 s each on 16 vCPUs (AMD EPYC).", "r²SCAN with spin–orbit coupling Fermi sheets at 295 K, with their orbits in a magnetic field, in our DFT code (18 atoms): 379 s on 32 vCPUs (AMD EPYC 9755).", "r²SCAN with spin–orbit coupling Fermi sheets at 0 K, with their orbits in a magnetic field, in our DFT code, in which at least one calculation stopped for want of memory: 713 s on 16 vCPUs (Intel Xeon).", "r²SCAN with spin–orbit coupling Fermi sheets at 0 K, with their orbits in a magnetic field, in our DFT code (18 atoms): 444 s on 32 vCPUs (Intel Xeon).", "r²SCAN Fermi sheets at 295 K, for the sum over their triangles, in our DFT code (18 atoms): 2,113 s on 16 vCPUs (Intel Xeon).", "PBEsol Fermi sheets at 295 K, for the sum over their triangles, in our DFT code (18 atoms): 1,558 s on 16 vCPUs (Intel Xeon).", "LAK Fermi sheets at 295 K, for the sum over their triangles, in our DFT code (18 atoms): 2,229 s on 16 vCPUs (Intel Xeon).", "HSE06 Fermi sheets at 295 K, for the sum over their triangles, in our DFT code (18 atoms): 2,391 s on 16 vCPUs (AMD EPYC).", "r²SCAN with spin–orbit coupling Fermi sheets at 295 K, for the sum over their triangles, in our DFT code, in which at least one calculation stopped for want of memory: 784 s on 16 vCPUs (Intel Xeon).", "r²SCAN with spin–orbit coupling Fermi sheets at 295 K, for the sum over their triangles, in our DFT code, in which at least one calculation stopped for want of memory: 394 s on 32 vCPUs (Intel Xeon).", "r²SCAN with spin–orbit coupling Fermi sheets at 295 K, for the sum over their triangles, in our DFT code (18 atoms): 2,379 s on 32 vCPUs (AMD EPYC)."]}